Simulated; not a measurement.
{"formula": "Sc5Te6", "space_group": "C2/m", "property": "relaxed structure and formation energy", "method": {"name": "r²SCAN+rVV10", "program": "dft", "known_error": "On compounds with a large volume per atom in our tests, it missed measured formation enthalpies by 0.06 eV per atom and volumes by 1.7% on average. Its competing phases and elements may have used any of our builds. Put on one zero, their energies agreed within 0.13 meV per atom in nine of ten, but about one magnetic run in fifty ended in another state."}, "notes": ["A learned potential took the relaxation's first steps, and DFT finished it. No distortion of lower symmetry was looked for, except any that an order of spins or orbitals brings, so the crystal may be unstable against one.", "The values with spin–orbit coupling rest on a further run, with no atom moved. All the others leave it out.", "The hull is built from a list of measured and predicted phases of these elements, in the same method. Most of those were relaxed by a learned potential and then loosely by DFT, which in a few left the potential's cell as it was.", "In our tests the cohesive energies of 22 transition metals missed by 0.4 eV per atom on average, and a compound carries its elements' errors in proportion.", "The states at the Fermi level are averaged over about 0.1 eV.", "A label such as Sc1 counts that element's sites, in the structure's order.", "The formation energy is relative to hcp Sc (ferromagnetic in r²SCAN+rVV10, unlike the real metal; the moments lower that metal by about 40 meV per Sc atom) and trigonal Te."], "values": {"formation_energy_eV_per_atom": -1.414, "energy_above_hull_meV_per_atom": 29, "cohesive_energy_eV_per_atom": 4.7, "band_gap_eV": 0.0, "states_at_fermi_level_per_eV_per_atom": 0.58, "unenhanced_sommerfeld_coefficient_mJ_per_K2_per_mol_of_atoms": 1.37, "density_g_per_cm3": 5.57, "volume_Å3_per_atom": 26.86, "magnetic_order": "none", "formation_energy_with_spin_orbit_eV_per_atom": -1.405, "band_gap_with_spin_orbit_eV": 0.0, "states_at_fermi_level_with_spin_orbit_per_eV_per_atom": 0.58, "dimensions_of_bonding": 3, "is_polar": false, "nearest_neighbours_Å": {"Sc–Te": 2.9}, "neighbours": {"Sc1": "6 Te (4 at 2.91 and 2 at 2.97 Å) [ScTe₆ octahedron]", "Sc2": "6 Te (2 at 2.91, 2 at 2.92 and 2 at 2.95 Å) [ScTe₆ octahedron]", "Sc3": "6 Te (2 at 2.90 and 4 at 2.92 Å) [ScTe₆ octahedron]", "Te1": "5 Sc (2 at 2.90, 2 at 2.92 and 1 at 2.97 Å)", "Te2": "5 Sc (2 at 2.91, 2 at 2.92 and 1 at 2.95 Å)"}, "lowest_mixture_of_other_formulas": [{"formula": "Sc7Te8", "space_group": "P-1", "share_of_atoms": 0.682, "formation_energy_eV_per_atom": -1.423, "structure_is_from": "our own calculations"}, {"formula": "Sc3Te4", "space_group": "Pbam", "share_of_atoms": 0.318, "formation_energy_eV_per_atom": -1.455, "structure_is_by_analogy": true}], "energy_above_that_mixture_meV_per_atom": 19}, "structure": {"cell": {"a": 7.142, "b": 12.321, "c": 7.128, "beta": 109.56}, "sites": [["Sc", "2a", 0, 0, 0], ["Sc", "4g", 0, 0.3311, 0], ["Sc", "4h", 0, 0.1646, 0.5], ["Te", "4i", 0.256, 0, 0.7467], ["Te", "8j", 0.2445, 0.3366, 0.7452]], "relaxed_in": "r²SCAN+rVV10", "before_relaxation": {"source": "a calculated one from the Alexandria database", "space_group": "C2/m", "cell": {"a": 7.178, "b": 12.38, "c": 7.161, "beta": 109.57}, "sites": [["Sc", "2a", 0, 0, 0], ["Sc", "4g", 0, 0.3299, 0], ["Sc", "4h", 0, 0.1639, 0.5], ["Te", "4i", 0.2571, 0, 0.7471], ["Te", "8j", 0.2434, 0.3371, 0.7442]]}}, "notes_on_the_results": {"notes": ["Through their 6 Te, Sc1 and Sc2 each share edges with 10 Sc, and corners with 4 Sc (Sc–Te–Sc 177 to 178°). Through its 6 Te, Sc3 shares edges with 9 Sc, and corners with 6 Sc (Sc–Te–Sc 177 to 178°).", "The crystal lies 29 meV per atom above another structure of this formula, one built by analogy with a form of Zr₅Te₆, in space group P-3m1. That structure has a formation energy of −1.443 eV per atom and 27.3 Å³ per atom, and is listed with 33 atoms in its primitive cell. On its own mesh of k-points, that structure's gap is zero in r²SCAN+rVV10.", "The relaxed crystal is itself among the listed phases, one from Alexandria.", "No lower state came from starting with parallel or opposed spins."]}, "run_times": {"relaxation_and_ground_state": ["The learned potential PET-MAD, first guess at the structure, which DFT may not use (11 atoms): 12 s on 4 vCPUs (AMD EPYC).", "r²SCAN+rVV10 single point, 12 runs: from 11 s (11 atoms, 144 k-points, light settings) to 96 s (11 atoms, 5×5×5 k-mesh, spin-polarised, light settings) on 4 vCPUs, summing to 7.6 min.", "r²SCAN+rVV10 relaxation (11 atoms, 135 k-points, 5 steps): 9 s on 16 vCPUs (AMD EPYC).", "r²SCAN+rVV10 single point with band energies (11 atoms, 180 k-points, bands at 241 k-points): 3 s on one H100 GPU.", "r²SCAN+rVV10 single point with density of states (11 atoms, 4×4×4 k-mesh, 8×8×8 k-mesh for the density of states): 24 s on 4 vCPUs (Intel Xeon 6975P-C).", "r²SCAN+rVV10+SOC single point with density of states (11 atoms, 4×4×4 k-mesh, 8×8×8 k-mesh for the density of states): 35 s on 16 vCPUs (AMD EPYC).", "Together these used 44 vCPU-minutes and 3 s of an H100."]}}